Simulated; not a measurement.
{"formula": "HoH2", "space_group": "Fm-3m", "property": "surface energy and work function", "of": {"face": "(1 1 0)", "termination": "half a plane of HoH2, with HoH2 at 1.82 Å beneath it as cut"}, "method": {"name": "r²SCAN on a slab", "program": "our DFT code", "known_error": "In our r²SCAN tests, work functions were 0.2 eV too low on average and up to 0.7 (37 faces of 16 crystals), and five elements' mean surface energies within 21% of measurement; compounds' are untested."}, "notes": ["The surface stress is rough: in our test on one face of a metal, it went from 0.8 to 1.9 N/m with the mesh and the thickness.", "The cut leaves half of one plane on each side, and a face that ends in a whole plane can have very different values.", "The cut breaks 32.1 Ho–Ho (3.63 Å) and 21.4 Ho–H (2.23 Å) bonds per nm², for the two new faces together.", "The slab is bare and stoichiometric. A learned potential (PET-OMat) chose its cut and starting positions, from which r²SCAN relaxed it. A reconstruction may have been missed, and no other thickness was tried.", "The remaining notes are on the crystal's structure and ground state.", "Ho is calculated as trivalent, with its 4f electrons held in the core, so their moment and levels are left out. Its PAW file is pslibrary's, regenerated with an added f projector that was set by agreement with VASP."], "values": {"surface_energy_J_per_m2": 1.19, "work_function_eV": 2.11, "tensile_surface_stress_averaged_over_directions_N_per_m": 0.8, "outer_atoms_move_out_from_slab_middle_A": {"Ho": -0.22, "H": 0.07}}, "structure": {"cell": {"a": 5.139}, "sites": [["Ho", "4a", 0, 0, 0], ["H", "8c", 0.25, 0.25, 0.25]], "relaxed_in": "r²SCAN", "starting_structure": "a measured one from the Crystallography Open Database", "slab": {"atoms": 54, "thickness_A": 16.4, "surface_cell": {"a": 3.63, "b": 10.28, "gamma": 90.0}}}, "ground_state": {"method": "r²SCAN", "program": "our DFT code", "energy_above_hull_meV_per_atom": 0, "magnetic_order_without_4f_moments": "none"}, "notes_on_the_results": {"notes": ["Another cut of this face gives 1.28 J/m²."]}, "run_times": {"this_property": ["The learned potential PET-OMat, first guess at the structure, which DFT may not use (3 atoms): 7 s on 4 vCPUs (AMD EPYC).", "The learned potential PET-OMat, screening and relaxations of candidate slabs, 3 runs (at most 112 atoms): from 31 s (1 face) to 3.1 min (7 faces) on 16 vCPUs (AMD EPYC), summing to 4.2 min.", "Our DFT code, r²SCAN relaxation in a fixed cell, 5 runs (cell with vacuum): from 10 s (15 atoms, 100 k-points, 5 steps) to 46 s (54 atoms, 40 k-points, 5 steps) on 16 vCPUs (AMD EPYC), summing to 1.9 min.", "Our DFT code, r²SCAN single point, 7 runs: from 18 s (15 atoms, 225 k-points, cell with vacuum) to 55 s (6 atoms, 3,240 k-points) on 4 vCPUs (AMD EPYC), summing to 3.7 min.", "Our DFT code, r²SCAN single point, 3 runs (cell with vacuum): from 18 s (27 atoms, 165 k-points) to 65 s (54 atoms, 90 k-points) on 16 vCPUs (AMD EPYC), summing to 1.7 min.", "Together these used 2.3 vCPU-hours.", "These runs were for 5 cuts of its faces together."]}}